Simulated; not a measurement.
{"formula": "C11H10Cu2I2N2S", "space_group": "P-1", "property": "refractive index and optical absorption", "method": {"name": "r²SCAN+rVV10 by independent particles, moved to HSE06's gap, without excitons, local fields, phonons or spin–orbit coupling", "program": "dft", "known_error": "In our tests on 54 crystals with direct gaps over 1.2 eV, it missed the refractive index measured below the gap by 3% on average, while Abbe numbers were about a quarter too high, and absorption near the edge was often only half the measured."}, "notes": ["Local fields would lower the index and the absorption most for light polarised perpendicular to its layers. In our tests on four layered semiconductors, that index less the one within the layers was 0.2 to 0.6 too high, so a large birefringence may be half the real one, and a small one many times too small or of the wrong sign. If p, d or f levels of I form a band edge, spin–orbit coupling mixes them, which can brighten a weak or forbidden transition, though not one that parity forbids, and can shrink the spread between polarisations.", "The onsets share the error of HSE06's gap. In our tests on 80 compounds of Cu or Ag, HSE06 missed the measured gap by 0.35 eV on average, and was usually too narrow.", "Coordinates of k are in the reciprocal axes of the conventional cell.", "The remaining notes are on the crystal's structure and ground state.", "r²SCAN binds monovalent Cu in halides too weakly against divalent Cu and the metal, by 0.3 to 0.5 eV for each Cu atom in our tests against measurement. So it makes the real CuCl, CuBr and CuI unstable, and halides with less Cu too stable.", "r²SCAN+rVV10 puts Cu's and Ag's filled d levels too high, so such a compound's gap is typically 0.6 to 1.1 eV too narrow, and can close."], "caution": "Some of these results are doubtful; see the notes after them.", "structure": {"cell": {"a": 7.62, "b": 8.358, "c": 11.757, "alpha": 93.45, "beta": 91.34, "gamma": 109.84}, "sites": [["N", "2i", 0.1274, 0.4238, 0.3769], ["N", "2i", 0.2003, 0.22, 0.1219], ["H", "2i", 0.0173, 0.297, 0.0259], ["H", "2i", 0.0209, 0.1927, 0.4487], ["H", "2i", 0.0929, 0.888, 0.2863], ["H", "2i", 0.1167, 0.3822, 0.7706], ["H", "2i", 0.2057, 0.6509, 0.2997], ["H", "2i", 0.2273, 0.1561, 0.7989], ["H", "2i", 0.2631, 0.9471, 0.9321], ["H", "2i", 0.3068, 0.856, 0.6078], ["H", "2i", 0.4131, 0.0735, 0.3179], ["H", "2i", 0.4937, 0.0875, 0.1757], ["Cu", "2i", 0.3916, 0.4476, 0.4122], ["Cu", "2i", 0.4302, 0.4095, 0.0804], ["C", "2i", 0.0155, 0.715, 0.5991], ["C", "2i", 0.0283, 0.2005, 0.0805], ["C", "2i", 0.0704, 0.9719, 0.2251], ["C", "2i", 0.0872, 0.541, 0.3181], ["C", "2i", 0.092, 0.4769, 0.7199], ["C", "2i", 0.1064, 0.0512, 0.8212], ["C", "2i", 0.1275, 0.9344, 0.8945], ["C", "2i", 0.1994, 0.7423, 0.6319], ["C", "2i", 0.2212, 0.1073, 0.1936], ["C", "2i", 0.239, 0.6212, 0.6943], ["C", "2i", 0.4156, 0.1348, 0.2383], ["S", "2i", 0.4671, 0.6352, 0.7374], ["I", "2i", 0.3738, 0.6939, 0.0658], ["I", "2i", 0.3974, 0.2275, 0.563]], "relaxed_in": "r²SCAN+rVV10", "starting_structure": "a measured one from the Crystallography Open Database"}, "values": {"refractive_index_at_long_wavelengths": 1.98, "electronic_permittivity": 3.91, "refractive_index_at_589_nm": 2.08, "refractive_index_at_589_nm_by_polarisation": {"at 35° from c": 1.86, "at 34° from b": 2.1, "at 11° from a": 2.26}, "birefringence_at_long_wavelengths": 0.307, "birefringence_at_589_nm": 0.407, "abbe_number": 9.7, "onset_of_direct_absorption_at_1_per_μm_eV": 2.85, "onset_above_band_gap_eV": 0.07, "onset_of_direct_absorption_at_10_per_μm_eV": 3.06, "direct_absorption_at_589_nm_per_μm": 0, "efficiency_of_an_ideal_solar_cell_0.5_μm_thick_by_direct_absorption_percent": 6.4}, "ground_state": {"method": "r²SCAN+rVV10", "program": "dft", "energy_above_hull_meV_per_atom": 224, "magnetic_order": "none"}, "notes_on_the_results": {"notes": ["Every transition is moved up by 1.03 eV, which makes the least direct gap 2.79 eV, as in HSE06. That is also its band gap, to within 0.02 eV.", "The transition across r²SCAN+rVV10's least direct gap, at the zone-boundary point k = (0, 0, 0.5), is forbidden or nearly so: its Kane energy 2|p|²/m is under 0.01 eV. The first transition at that point whose mean Kane energy is 1 eV or more lies 2.59 eV higher.", "Some polarisation reaches 1 per μm at 2.83 eV, and at 3.05 eV all of them do, a spread of 0.22 eV. The first polarisation lies at 27° from a and the last at 40° from b, 79° apart.", "Up to 10 eV, the mean ε₂, smoothed by 0.1 eV, has peaks of 1.7 at 3.2 eV, 4.8 at 6.6 eV and 3.4 at 8.3 eV.", "Sunlight (AM1.5G) offers 3.3 mA/cm² above the band gap of 2.78 eV, of which a film 500 nm thick on a mirror, with no reflection at its front, absorbs 2.8. With only the radiative loss of a perfect absorber with that gap, a film's efficiency would be 6.4%.", "Spin–orbit coupling, which is left out, narrows the least direct gap by 0.06 eV, and may move the onsets by as much. The Abbe number would be lower, with the edge so near to blue light."]}, "run_times": {"this_property": ["HSE06 single point with band energies (56 atoms, 18 k-points, bands at 7 k-points): 44 s on 32 vCPUs (AMD EPYC).", "r²SCAN+rVV10 single point with independent-particle optics (56 atoms, 24 k-points, 298 bands, k·p interpolation between the k-points): 80 s on 16 vCPUs (AMD EPYC).", "r²SCAN+rVV10 single point with independent-particle optics (56 atoms, 24 k-points, 1 k-point for the optics, 77 empty bands): 54 s on 16 vCPUs (AMD EPYC).", "Together these used 59 vCPU-minutes."]}}